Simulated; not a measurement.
{"formula": "K2LiAlF6", "space_group": "Fm-3m", "property": "Seebeck coefficient against doping and temperature", "of": {"carriers": "holes"}, "method": {"name": "Boltzmann equation at a constant relaxation time, on HSE06's bands with spin–orbit coupling, as our own script fitted them to its levels and r²SCAN's", "program": "The DFT code and BoltzTraP2 26.3.1", "known_error": "In our only tests with gaps over 1 eV in r²SCAN, on three oxides and TiCoSb, whose gaps reach 2.2 eV, it fell short of all 14 measured coefficients, typically by a third."}, "notes": ["BoltzTraP2 interpolated the bands from 45 k-points that symmetry leaves distinct, and misses further points near the edges by about 1 meV.", "Each mass is that of one parabolic band with as many holes and the same conductivity or Seebeck coefficient.", "While one sign of carrier conducts, the coefficient depends on how the relaxation time changes with energy, and not on its length. The second set of values has scattering in proportion to the density of states, which in doped crystals missed measurements by more, nearly always falling short, and sometimes had the wrong sign.", "Doping only moves the Fermi level in the static crystal's bands, which is crude at 10²¹ per cm³. Phonon drag and polarons are left out, and whether the crystal can be so doped or so heated isn't calculated.", "The remaining notes are on the crystal's structure and ground state.", "The gap of a halide in r²SCAN is typically 25 to 35% too narrow, by our tests."], "caution": "Some of these results are doubtful; see the notes after them.", "structure": {"cell": {"a": 7.816}, "sites": [["K", "8c", 0.25, 0.25, 0.25], ["Li", "4a", 0, 0, 0], ["Al", "4b", 0.5, 0.5, 0.5], ["F", "24e", 0.2671, 0, 0]], "relaxed_in": "r²SCAN", "starting_structure": "a measured one from the Crystallography Open Database"}, "values": {"net_doping_per_cm3": [1e+18, 1e+19, 1e+20, 1e+21], "seebeck_coefficient_microvolt_per_K": {"300 K": [813, 614, 416, 221], "600 K": [867, 668, 470, 271], "900 K": [897, 698, 500, 301]}, "seebeck_coefficient_with_scattering_by_density_of_states_microvolt_per_K": {"300 K": [765, 567, 371, 192], "600 K": [843, 645, 447, 250], "900 K": [878, 680, 481, 283]}, "conductivity_over_relaxation_time_1e18_per_ohm_m_s": {"300 K": [0.0067, 0.067, 0.66, 6.6], "600 K": [0.0057, 0.057, 0.57, 5.6], "900 K": [0.0047, 0.047, 0.47, 4.6]}, "fermi_level_below_the_valence_band_top_eV": {"300 K": [-0.18, -0.12, -0.06, 0.01], "600 K": [-0.41, -0.29, -0.17, -0.05], "900 K": [-0.66, -0.48, -0.3, -0.12]}, "conductivity_mass_in_electron_masses": {"300 K": [4.2, 4.2, 4.2, 4.3], "600 K": [4.9, 4.9, 5.0, 5.0], "900 K": [6.0, 6.0, 6.0, 6.1]}, "seebeck_mass_in_electron_masses": {"300 K": [12, 12, 12, 12], "600 K": [9.0, 9.0, 9.0, 8.7], "900 K": [7.6, 7.6, 7.6, 7.4]}, "highest_power_factor_over_relaxation_time_1e10_W_per_m_K2_s": {"300 K": 32, "600 K": 41, "900 K": 42}, "doping_at_that_power_factor_per_cm3": {"300 K": 1e+21, "600 K": 1e+21, "900 K": 1e+21}, "seebeck_coefficient_at_that_power_factor_microvolt_per_K": {"300 K": 221, "600 K": 271, "900 K": 301}, "gap_of_these_bands_eV": 10.2}, "ground_state": {"method": "r²SCAN", "program": "dft", "energy_above_hull_meV_per_atom": 0, "magnetic_order": "none"}, "notes_on_the_results": {"notes": ["The bands are r²SCAN's, corrected by a fit to HSE06's own levels at 42 k-points. Near the edges the fit misses a point that is left out of it by about 1 meV, on average.", "The bands have a gap of 10.20 eV, against a gap of 8.88 eV in r²SCAN with spin–orbit coupling.", "Within 0.3 eV of their top, the valence bands have maxima at Γ (one valley, shared by 2 bands) and at Γ (one valley, 0.04 eV lower).", "The highest power factor is sought among the dopings of 10¹⁷ to 10²¹ per cm³ that give the coefficient the carriers' own sign, and leave the Fermi level within 0.5 eV of the gap. At 300, 600 and 900 K it is still rising at one of those limits."]}, "run_times": {"this_property": ["r²SCAN+SOC single point with band energies, 3 runs (10 atoms, 4×4×4 k-mesh): from 4 s (bands at 8 k-points) to 10 s (bands at 20 k-points) on 4 vCPUs (AMD EPYC), summing to 20 s.", "r²SCAN+SOC single point with band energies (10 atoms, 4×4×4 k-mesh, bands at 46 k-points): 9 s on 16 vCPUs (AMD EPYC).", "Gaussian-process model of a hybrid's correction to the bands, 3 runs: 1 to 2 s each on 4 vCPUs (AMD EPYC), summing to 4 s.", "HSE06+SOC single point with band energies, 2 runs (10 atoms, 4×4×4 k-mesh, light settings): 39 s (bands at 15 k-points) and 40 s (bands at 19 k-points) on 16 vCPUs (AMD EPYC).", "BoltzTraP2, band interpolation and Boltzmann transport (10 atoms, 10 bands, 45 irreducible k-points): 10 s on 4 vCPUs (AMD EPYC).", "BoltzTraP2, band interpolation and search for valleys (10 atoms, 10 bands, 45 irreducible k-points): 4 s on 4 vCPUs (AMD EPYC).", "Together these used 26 vCPU-minutes."]}}